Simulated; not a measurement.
{"formula": "FePt2", "space_group": "P-62m", "property": "plasma frequency and Fermi velocity", "method": {"name": "r²SCAN", "program": "The DFT code and BoltzTraP2 26.3.1", "known_error": "In our tests on 28 metals, its plasma frequencies missed the measured ones by 13% in the median and were mostly too high, most of all in the magnets Fe and FeSn, at 1.7 and 2.6 times the measured."}, "notes": ["BoltzTraP2 interpolated the bands from 156 irreducible k-points. The sums over the Fermi surface are at 300 K, without spin–orbit coupling. The plasma frequency is Drude's, unscreened. All electrons are taken to have one mean free path λ, which isn't calculated. Correlations that make electrons heavier are left out.", "These are the figures of the magnetic order that is given, and can change much with that order.", "The remaining notes are on the crystal's structure and ground state.", "r²SCAN puts the magnetic metals Cr, Fe and Co too low in energy beside many of their compounds, so one that has been made can seem unstable, most of all where that element is among its competing phases.", "r²SCAN can give a metal moments that are too large, or that the real one lacks, and can choose the wrong order."], "caution": "The crystal's structure or ground state is in some doubt; see the notes after the results.", "values": {"plasma_frequency_eV": 5.52, "rms_fermi_velocity_1e5_m_per_s": 5.53, "resistivity_times_mean_free_path_1e-16_ohm_m2": 10.2, "lowest_plasma_frequency_eV": 4.18, "highest_plasma_frequency_eV": 7.5, "resistivity_times_mean_free_path_along_best_axis_1e-16_ohm_m2": 5.14, "resistivity_times_mean_free_path_along_worst_axis_1e-16_ohm_m2": 19.9, "spin_polarisation_of_current_percent": 26}, "structure": {"cell": {"a": 7.39, "c": 2.751}, "sites": [["Fe", "1a", 0, 0, 0], ["Fe", "2d", "1/3", "2/3", 0.5], ["Pt", "3f", 0.366, 0, 0], ["Pt", "3g", 0.7031, 0, 0.5]], "relaxed_in": "r²SCAN", "starting_structure": "a calculated one from the Alexandria database"}, "ground_state": {"method": "r²SCAN", "program": "dft", "energy_above_hull_meV_per_atom": 41, "magnetic_order": "ferromagnetic"}, "notes_on_the_results": {"notes": ["The plasma frequency is 4.18 eV in the ab plane and 7.50 along c, with a root mean square of 5.52.", "The resistivity times λ is 19.9 × 10⁻¹⁶ Ω m² in the ab plane and 5.14 along c, with a harmonic mean of 10.2.", "The mean plasma frequency is 4.38 eV for the majority spin and 3.35 eV for the minority spin, which add in squares. In these sums the two spins have 0.13 and 0.42 states per eV and atom, with root-mean-square velocities of 9.11 and 3.84 × 10⁵ m/s. With one relaxation time, the current's spin polarisation is 26%, in favour of the majority spin.", "The remaining notes are on the crystal's structure and ground state.", "Another structure of this formula, one from Alexandria in space group I4/mmm, lies 37 meV per atom below the crystal."]}, "run_times": {"this_property": ["r²SCAN single point with band energies, 3 runs (9 atoms, 882 k-points, spin-polarised): from 18 s (bands at 72 k-points) to 2.3 min (bands at 320 k-points) on 16 vCPUs, summing to 2.9 min.", "BoltzTraP2, band interpolation and Boltzmann transport, 2 runs (9 atoms, 23 bands): 31 s (72 irreducible k-points) and 31 s (156 irreducible k-points) on 4 vCPUs (Intel Xeon).", "Together these used 50 vCPU-minutes."]}}